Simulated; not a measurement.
{"formula": "NaCrPuO6", "space_group": "C2/c", "property": "orbital make-up of the electronic states", "method": {"name": "r²SCAN+U (U = 1 eV on Cr and 1 eV on Pu), with Löwdin's projections of the states", "program": "dft", "known_error": "We haven't tested it with a U on an f shell, and without a U another choice of orbitals often changes a share by 10 to 60% of itself, and typically moves a centre by 0.1 eV, or by 0.3 for an early metal's d and 0.7 for a metal's p."}, "notes": ["The DFT code projects the states on free atoms' orbitals, made orthogonal by Löwdin's method, and our own script averages over energy, so counts and shares are approximate.", "A shell's centre is the mean energy of the middle 80% of its filled states, over all its element's atoms, and its marks are the means around their 10% and 90% points. Its count includes its share of the bonds, so a formally empty shell has one too.", "What a shell has below the lowest energy that is counted, as in the 2s bands of N, O and F, is left out, so its count can be short.", "Energies are from the valence-band top, and states are counted down to −12 eV. A shell may have gaps between its marks, so its centre is a mean and needn't be a level. Weight in a distant band can pull a mark far out, and the centre too.", "The U lowers the filled states of the shell that it acts on and raises the empty ones, so these figures depend on its size.", "In reality the 5f states of Pu are much changed by spin–orbit coupling and by correlation, which are left out, so their figures are only a rough guide.", "The shares of the highest filled and the lowest empty state are means over any states that are degenerate with them. Those within 0.3 eV can differ, since a flatter band nearby can outweigh that state.", "The rest of the states lies in shells that aren't named, such as most elements' outer s, or in no orbital, as between the atoms. Most metals' empty p shells aren't projected on, so their neighbours' counts and shares take in part of that weight.", "The d shell of Pu is wide enough to take in part of the neighbours' states, so its weight in the filled states can be too high.", "The remaining notes are on the crystal's structure and ground state.", "With spin–orbit coupling a gap in r²SCAN+U is usually too narrow, so it needn't be nearer the real one than the gap without.", "r²SCAN+U can choose the wrong magnetic order, or give one to a crystal that really has none."], "caution": "The crystal's structure or ground state is in some doubt; see the notes after the results.", "structure": {"cell": {"a": 4.298, "b": 12.171, "c": 10.286, "beta": 98.79}, "sites": [["Na", "4a", 0, 0, 0], ["Cr", "4e", 0, 0.4207, 0.25], ["Pu", "4e", 0, 0.6787, 0.25], ["O", "8f", 0.1446, 0.494, 0.6498], ["O", "8f", 0.1606, 0.1736, 0.1253], ["O", "8f", 0.2235, 0.1539, 0.666]], "relaxed_in": "r²SCAN+U (U = 1 eV on Cr and 1 eV on Pu)", "starting_structure": "a calculated one from the Alexandria database"}, "values": {"filled_shells": {"Cr 3d": {"electrons_per_atom": 3.9, "centre_eV": -4.99, "lower_mark_eV": -5.5, "upper_mark_eV": -3.9}, "Pu 6d": {"electrons_per_atom": 1.4, "centre_eV": -3.83, "lower_mark_eV": -5.3, "upper_mark_eV": -2.5}, "Pu 5f": {"electrons_per_atom": 5.1, "centre_eV": -0.98, "lower_mark_eV": -3.0, "upper_mark_eV": 0.0}, "O 2p": {"electrons_per_atom": 4.5, "centre_eV": -3.23, "lower_mark_eV": -5.1, "upper_mark_eV": -1.8}}, "shares_within_0.3_eV_of_the_valence_band_top_percent": {"Pu 5f": 95, "O 2p": 3, "Cr 3d": 1, "the rest": 1}, "shares_within_0.3_eV_of_the_conduction_band_bottom_percent": {"Cr 3d": 54, "O 2p": 36, "Pu 5f": 3, "Pu 6d": 1, "the rest": 6}, "shares_of_the_highest_filled_state_percent": {"Pu 5f": 91, "O 2p": 6, "Cr 3d": 1, "the rest": 1}, "shares_of_the_lowest_empty_state_percent": {"Cr 3d": 57, "O 2p": 33, "Pu 6d": 1, "the rest": 8}, "other_spins_edge_below_the_valence_band_top_eV": 0.72, "other_spins_edge_above_the_conduction_band_bottom_eV": 0.05, "top_and_bottom_have_opposite_spins": false}, "ground_state": {"method": "r²SCAN+U", "program": "dft", "energy_above_hull_meV_per_atom": 45, "magnetic_order": "ferromagnetic", "kind_of_order_is_decided_in_this_method": false}, "notes_on_the_results": {"notes": ["The remaining notes are on the crystal's structure and ground state.", "The crystal's relaxation moved far from the starting structure.", "The crystal's relaxation began in space group P-31c with 18 atoms in the primitive cell, and didn't keep that symmetry.", "The ground state's moments on plutonium are the spins alone, without the orbital moments that spin–orbit coupling brings. The real moments on plutonium, and their order, may be quite different, or they may vanish.", "The magnetic order is undecided, since the lowest states are too close to rank with confidence.", "The electrons with a U may settle in several states, and this is the lowest that a search found in this cell. An order of f orbitals can distort a crystal far more here than it really does."]}, "run_times": {"this_property": ["r²SCAN+U single point with density of states (18 atoms, 108 k-points, 1,176-point k-mesh for the density of states, spin-polarised): 3.3 min on 16 vCPUs (Intel Xeon)."]}}